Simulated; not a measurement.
{"property": "core-level binding energies and their shifts (XPS)", "surface": "bare W(110)", "species": "Hf(OMe)4 (tetramethoxohafnium), adsorbed whole. Its Hf is bonded to 1 W of the surface; 3 of its O are each bonded to 1 W of the surface.", "structure_from": "r²SCAN+rVV10 in our DFT code relaxed it, after a search with a learned potential. It's the lowest structure found in which the adsorbate stays whole, and its reactions, which may lead lower, weren't searched for. In that functional it lies at -3.75 eV from the clean slab and the free adsorbate.", "series": ["Core levels after adsorption of compounds of Hf on bare W(110), changing the ligands", "Core levels after adsorption of Hf(OMe)4 on the close-packed faces of bare metals, changing the metal", "Core levels after adsorption of Hf(OMe)4 on the metals, nitrides and oxides that meet in selective deposition, changing the surface"], "slab": "The slab was cut from the bulk crystal, with 4 atomic layers. The lowest 2 are held at the bulk's places. Here its cell has 64 W, Hf, 4 C, 4 O and 12 H in all, on 1.13 nm², which makes 0.88 of the added species per nm².", "definition": "A binding energy is the energy that takes one electron out of that atom's core shell, with the other electrons relaxed and the nuclei held, as in the main line of an X-ray photoelectron spectrum (XPS). It counts from the Fermi level. For a shift from a gas, the clean face's work function is added. A shift is this line less the other, so that a positive one is a higher binding energy. Its initial-state part is the change in the depth of the shell's Kohn–Sham level without a hole, and its final-state part is the rest, which is negative where the hole is better screened. Satellites, multiplets and vibrations are left out.", "method": "Plane-wave PAW DFT in VASP 6.6.1, in r²SCAN, RPBE and PBEsol, all on that one structure, with a cutoff of 450 eV, real-space projectors, Gaussian smearing of 0.15 eV, a Γ-centred 3×3 mesh, and the Coulomb kernel cut off across the vacuum. The PAW files are W_sv_GW, Hf_sv_GW, C, O and H. Each energy is the difference of two self-consistent total energies, with and without the hole (ΔSCF). The hole is spherical and has no spin, and the rest of the core is frozen. The runs have no spin. The electron goes to the Fermi level. Our own classical correction, for a charge and its mirror image with the calculated dipole, takes out the repulsion of the hole's periodic images. Charges are Bader's, from critic2, and count the hole's own. They're only a rough guide to a shift, since a hole makes its atom's basin swell, and the border between two atoms of one element moves easily. So a species' gain of Bader electrons overstates what the hole draws from the slab, most of all where its atom is bonded to the surface. A bond here is a distance within about 0.4 Å of the sum of two covalent radii.", "scale": "The calculation gives only differences, so each functional is made to match one measured line of each element, which no shift depends on: Hf 4f7/2 at 14.2 eV from the Fermi level in hafnium (as given by the X-Ray Data Booklet); O 1s at 539.9 eV in H2O gas (as given by Ozaki et al., 2016); C 1s at 290.84 eV in CH4 gas (as given by Wang and Chong, 2025); W 4f7/2 at 31.4 eV from the Fermi level in tungsten (as given by the X-Ray Data Booklet).", "known_errors": "Our lab check was on faces of metals, clean and with atoms or small molecules. r²SCAN missed 19 measured shifts of the substrate's own top atoms by 0.07 eV on average, or 20% of their mean size (RPBE by 0.06 eV and PBEsol by 0.06 eV), and by 0.1 at most, and had the right sign in 15 of the 15 of 0.2 eV or more. It missed 34 binding energies by 0.20 eV on average, or 0.05% (RPBE by 0.26 eV and PBEsol by 0.27 eV), and by 0.7 at most. In a change of those from one species or surface to another it missed by 0.29 eV, or 23% of the changes' mean size. That met our own marks. It had no case like this one, with such a species on this sort of substrate, so these values' errors may be larger. A transition metal's own line in a compound is less sure: r²SCAN missed 6 measured shifts of Ti, Cr, Fe and Co between gases by 0.45 eV on average, or 18% (HSE06 by 0.30 eV). The scale of Hf is set in a metallic crystal, and carries over to other materials less well. On such scales r²SCAN's binding energies of gases were off from measurements by -0.1 to +0.1 eV for Sn, -1.2 to -0.3 eV for Ti, -1.1 to -0.3 eV for Cr, +0.3 to +0.4 eV for Fe and +0.2 to +0.9 eV for Co (at most 0.3%), and no other element was tested. A distance between such a line and another element's has that error too, and shifts between like compounds should be surer. On the molecules by which we chose the PAW files, r²SCAN's shifts differed on average from those of all-electron PySCF, whose whole core relaxes, by 0.04 eV for Hf (2%; 3 molecules; 0.25 eV in the final-state part alone), 0.03 eV for O (2%; 8 molecules; 0.05 eV in the final-state part alone), 0.05 eV for C (1%; 10 molecules; 0.03 eV in the final-state part alone) and 0.07 eV for W (1%; 4 molecules; 0.03 eV in the final-state part alone). In tests on Al, Cu or Ru, a line moved by 0.02 eV on average and 0.07 at most with the holes twice as far apart, at the same coverage (6 holes, in PBEsol); by 0.01 eV on average and 0.02 at most with a finer k-mesh (6 holes, in PBEsol); by 0.04 eV on average and 0.14 at most with a cutoff of 600 eV and exact projectors (6 holes, in r²SCAN). At the top of a tall species the holes' distance moved one by 0.11 eV. No thicker slab of a metal was tested. No shift of a surface species from a free molecule was checked against measurements, and such a one also has the error of the face's vacuum level. The lines are for this coverage, and include the field of the species in the other cells. In three PBEsol tests outside metals, a quarter of the coverage moved a line by 0.14 to 0.37 eV, or 14 to 27% of the species' change to the vacuum level. A line also depends on its structure: bonds 0.02 Å shorter moved one molecule's Hf 4f by 0.22 eV.", "substrate": {"about": "Its own lines are of a hole in a supercell of 64 atoms of the bulk crystal, at the slab's calculated lattice. The scales' crystals have lattices of their own, so even a pure metal's line can differ a little from the one that sets its scale.", "binding_energy_eV": {"W 4f7/2": {"r²SCAN": 31.39, "RPBE": 31.39, "PBEsol": 31.39}}, "clean_face's_work_function_eV": {"r²SCAN": 4.92, "RPBE": 4.68, "PBEsol": 4.92}, "work_function_with_the_species_in_r²SCAN_eV": 3.74}, "lines": [{"line": "Hf 4f7/2", "atom": "Hf1", "which_is": "Hf in Hf(OMe)4, bonded to 4 O, and to W of the surface", "atoms_like_it_with_itself": 1, "bond_lengths_ang": {"O": [1.92, 2.11, 2.13, 2.13], "surface W": [2.76]}, "height_over_the_clean_face's_outermost_heavy_atom_ang": 2.4, "binding_energy_eV": {"r²SCAN": 15.03, "RPBE": 14.96, "PBEsol": 14.87}, "shifts": [{"from": "free Hf(OMe)4's Hf bonded to 4 O", "eV": {"r²SCAN": -1.58, "RPBE": -1.6, "PBEsol": -1.41}, "initial-state_part_in_r²SCAN_eV": 1.48, "final-state_part_in_r²SCAN_eV": -3.06}], "in_r²SCAN": {"bader_charge_without_and_with_the_hole_e": [2.14, 1.81], "species'_gain_of_bader_electrons_with_the_hole": 1.17, "correction_for_the_hole's_images_already_included_eV": -0.01}}, {"line": "O 1s", "atom": "O2", "which_is": "O in Hf(OMe)4, bonded to C and Hf, and to W of the surface", "atoms_like_it_with_itself": 3, "bond_lengths_ang": {"C": [1.42], "Hf": [2.13], "surface W": [2.09]}, "height_over_the_clean_face's_outermost_heavy_atom_ang": 2.3, "binding_energy_eV": {"r²SCAN": 531.67, "RPBE": 531.7, "PBEsol": 531.85}, "shifts": [{"from": "free Hf(OMe)4's O bonded to C and Hf", "eV": {"r²SCAN": -0.3, "RPBE": -0.39, "PBEsol": -0.24}, "initial-state_part_in_r²SCAN_eV": 2.26, "final-state_part_in_r²SCAN_eV": -2.56}], "in_r²SCAN": {"bader_charge_without_and_with_the_hole_e": [-1.23, -0.76], "species'_gain_of_bader_electrons_with_the_hole": 0.56, "range_of_the_like_atoms'_initial-state_shifts_from_this_one_eV": [-0.08, 0.1], "correction_for_the_hole's_images_already_included_eV": -0.02}}, {"line": "C 1s", "atom": "C3", "which_is": "C in Hf(OMe)4, bonded to 3 H and O", "atoms_like_it_with_itself": 4, "bond_lengths_ang": {"H": [1.09, 1.09, 1.1], "O": [1.42]}, "height_over_the_clean_face's_outermost_heavy_atom_ang": 3.2, "binding_energy_eV": {"r²SCAN": 286.08, "RPBE": 286.05, "PBEsol": 285.99}, "shifts": [{"from": "free Hf(OMe)4's C bonded to 3 H and O", "eV": {"r²SCAN": -0.98, "RPBE": -1.14, "PBEsol": -1.02}, "initial-state_part_in_r²SCAN_eV": 1.37, "final-state_part_in_r²SCAN_eV": -2.35}], "in_r²SCAN": {"bader_charge_without_and_with_the_hole_e": [0.45, -0.62], "species'_gain_of_bader_electrons_with_the_hole": 0.53, "range_of_the_like_atoms'_initial-state_shifts_from_this_one_eV": [-0.22, 0.22], "correction_for_the_hole's_images_already_included_eV": -0.04}}, {"line": "O 1s", "atom": "O4", "which_is": "O in Hf(OMe)4, bonded to C and Hf", "atoms_like_it_with_itself": 1, "bond_lengths_ang": {"C": [1.4], "Hf": [1.92]}, "height_over_the_clean_face's_outermost_heavy_atom_ang": 3.9, "binding_energy_eV": {"r²SCAN": 531.44, "RPBE": 531.45, "PBEsol": 531.57}, "shifts": [{"from": "free Hf(OMe)4's O bonded to C and Hf", "eV": {"r²SCAN": -0.54, "RPBE": -0.64, "PBEsol": -0.52}, "initial-state_part_in_r²SCAN_eV": 1.4, "final-state_part_in_r²SCAN_eV": -1.94}], "in_r²SCAN": {"bader_charge_without_and_with_the_hole_e": [-1.23, -0.72], "species'_gain_of_bader_electrons_with_the_hole": 0.71, "correction_for_the_hole's_images_already_included_eV": -0.11}}, {"line": "W 4f7/2", "atom": "W5", "which_is": "surface W bonded to 10 W, and to O of the species", "atoms_like_it_with_itself": 3, "bond_lengths_ang": {"W": "2.72 to 3.23", "species O": [2.09]}, "height_over_the_clean_face's_outermost_heavy_atom_ang": 0.2, "binding_energy_eV": {"r²SCAN": 31.53, "RPBE": 31.52, "PBEsol": 31.52}, "shifts": [{"from": "the substrate's own line", "eV": {"r²SCAN": 0.14, "RPBE": 0.12, "PBEsol": 0.13}, "initial-state_part_in_r²SCAN_eV": 0.31, "final-state_part_in_r²SCAN_eV": -0.17}], "in_r²SCAN": {"bader_charge_without_and_with_the_hole_e": [0.34, -0.24], "range_of_the_like_atoms'_initial-state_shifts_from_this_one_eV": [-0.22, 0.0], "correction_for_the_hole's_images_already_included_eV": 0.0}}, {"line": "W 4f7/2", "atom": "W6", "which_is": "surface W bonded to 10 W, and to Hf of the species", "atoms_like_it_with_itself": 1, "bond_lengths_ang": {"W": "2.62 to 3.32", "species Hf": [2.76]}, "height_over_the_clean_face's_outermost_heavy_atom_ang": -0.1, "binding_energy_eV": {"r²SCAN": 30.74, "RPBE": 30.79, "PBEsol": 30.81}, "shifts": [{"from": "the substrate's own line", "eV": {"r²SCAN": -0.65, "RPBE": -0.6, "PBEsol": -0.58}, "initial-state_part_in_r²SCAN_eV": -0.57, "final-state_part_in_r²SCAN_eV": -0.08}], "in_r²SCAN": {"bader_charge_without_and_with_the_hole_e": [-0.34, -0.95], "correction_for_the_hole's_images_already_included_eV": 0.0}}], "agreement_of_the_functionals": {"shifts_whose_sign_they_agree_on": 6, "shifts_whose_sign_they_disagree_on": 0, "their_mean_span": "0.12 eV, or 17% of the shifts' mean size"}, "clean_face's_top_atoms'_binding_energies_in_r²SCAN_eV": ["W bonded to 10 W, 0.0 Å deep: 31.16", "W bonded to 14 W, 2.2 Å deep: 31.40"], "structure": {"about": "In Å, with z along the outward normal. The atoms with lines are numbered, and the rest of the species and the slab's nearest atoms follow.", "cell_ang": [[10.951, 0.0, 0.0], [-3.65, 10.325, 0.0], [0.0, 0.0, 23.0]], "atoms": ["Hf1 0.00 0.00 0.00", "O2 1.45 -1.55 -0.15", "C3 -2.49 1.84 0.76", "O4 0.58 0.98 1.55", "W5 1.59 -1.64 -2.23", "W6 0.71 0.99 -2.47", "C -2.31 -2.08 0.62", "O -1.22 -1.70 -0.22", "H -2.03 -1.91 1.67", "H -3.20 -1.48 0.39", "H -2.53 -3.14 0.46", "C 1.55 -2.66 0.74", "H 2.50 -3.18 0.57", "H 1.52 -2.29 1.77", "H 0.73 -3.36 0.57", "O -1.94 0.88 -0.14", "H -2.12 2.84 0.52", "H -2.20 1.58 1.78", "H -3.58 1.84 0.67", "C 1.13 2.01 2.31", "H 1.65 1.60 3.18", "H 1.85 2.59 1.72", "H 0.35 2.69 2.67", "W -1.21 -1.71 -2.31", "W -2.07 0.96 -2.23", "W 1.59 2.24 -4.61", "W -0.26 -0.37 -4.56", "W 3.41 0.93 -2.40", "W -0.25 3.52 -2.40", "W 4.31 -1.65 -2.42", "W 2.48 -4.25 -2.41", "W 2.49 -0.36 -4.58", "W 0.64 -2.93 -4.56", "W 7.02 -1.67 -2.44", "W 2.48 3.50 -2.42", "W -1.16 2.22 -4.58", "W 0.67 -6.82 -2.42", "W -3.01 -4.26 -2.43", "W 3.37 -2.93 -4.56", "W -0.26 -4.27 -2.44", "W 6.12 0.92 -2.41"]}, "run_times": ["the ground state of a slab in VASP, in PBEsol and then RPBE and then r²SCAN (85 atoms): 6,005 s on 16 vCPUs (AMD EPYC).", "a core hole of a slab in VASP, in PBEsol and then RPBE and then r²SCAN, 6 runs (85 atoms): 3,473 to 10,163 s each on 16 vCPUs (AMD EPYC, Intel Xeon)."]}